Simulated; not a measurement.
{"formula": "K2Zn2Te2S", "space_group": "C2/m", "property": "refractive index and optical absorption", "method": {"name": "r²SCAN+rVV10 by independent particles, moved to HSE06's gap, without excitons, local fields, phonons or spin–orbit coupling", "program": "dft", "known_error": "In our tests on 54 crystals with direct gaps over 1.2 eV, it missed the refractive index measured below the gap by 3% on average, while Abbe numbers were about a quarter too high, and absorption near the edge was often only half the measured."}, "notes": ["If p, d or f levels of Te form a band edge, spin–orbit coupling mixes them, which can brighten a weak or forbidden transition, though not one that parity forbids, and can shrink the spread between polarisations.", "The onsets share the error of HSE06's gap. In our tests on 150 semiconductors to which it gave 1 to 4 eV, HSE06 missed the measured gap by 0.3 eV on average, and was up to about 1 eV too narrow in ionic ones.", "Coordinates of k are in the reciprocal axes of the conventional cell.", "The remaining notes are on the crystal's structure and ground state.", "The gap in r²SCAN+rVV10 is typically 20 to 30% too narrow, by our tests.", "With spin–orbit coupling a gap in r²SCAN+rVV10 is usually too narrow, so it needn't be nearer the real one than the gap without."], "caution": "Some of these results are doubtful; see the notes after them.", "structure": {"cell": {"a": 13.648, "b": 4.304, "c": 8.089, "beta": 121.46}, "sites": [["K", "4i", 0.4453, 0, 0.6892], ["Zn", "4i", 0.1846, 0, 0.0706], ["Te", "4i", 0.1908, 0, 0.7358], ["S", "2a", 0, 0, 0]], "relaxed_in": "r²SCAN+rVV10", "starting_structure": "a calculated one from the Alexandria database"}, "values": {"refractive_index_at_long_wavelengths": 2.33, "electronic_permittivity": 5.45, "refractive_index_at_589_nm": 2.51, "refractive_index_at_589_nm_by_polarisation": {"at 20° from c": 2.44, "at 12° from a": 2.47, "along b": 2.63}, "birefringence_at_long_wavelengths": 0.12, "birefringence_at_589_nm": 0.19, "abbe_number": null, "onset_of_direct_absorption_at_1_per_μm_eV": 2.7, "onset_above_band_gap_eV": 0.25, "onset_of_direct_absorption_at_10_per_μm_eV": 3.49, "direct_absorption_at_589_nm_per_μm": 0, "efficiency_of_an_ideal_solar_cell_0.5_μm_thick_by_direct_absorption_percent": 7.8}, "ground_state": {"method": "r²SCAN+rVV10", "program": "dft", "energy_above_hull_meV_per_atom": 39, "magnetic_order": "none"}, "notes_on_the_results": {"notes": ["Every transition is moved up by 0.51 eV, which makes the least direct gap 2.67 eV, as in HSE06. The band gap in HSE06 is 2.45 eV, and without phonons nothing is absorbed between the two.", "The transition across r²SCAN+rVV10's least direct gap, at a point near k = (0.78, 0, 0.22), is weak: its Kane energy 2|p|²/m is 0.75 eV, as a mean over polarisations. The first transition at that point whose mean Kane energy is 1 eV or more lies 0.21 eV higher.", "Some polarisation reaches 1 per μm at 2.67 eV, and at 3.28 eV all of them do, a spread of 0.61 eV. The first polarisation lies along b and the last at 21° from a, 90° apart.", "Up to 10 eV, the mean ε₂, smoothed by 0.1 eV, has a peak of 9.9 at 6.1 eV.", "The mean index rises by 0.1876 from 656 to 486 nm, for an Abbe number of 8.1, which doesn't count, since the crystal absorbs at or near those wavelengths.", "Sunlight (AM1.5G) offers 6.8 mA/cm² above the band gap of 2.45 eV, of which a film 500 nm thick on a mirror, with no reflection at its front, absorbs 4.0 by direct transitions. With only the radiative loss of a perfect absorber with that gap, a film's efficiency would be 7.8%.", "Spin–orbit coupling, which is left out, narrows the least direct gap by 0.10 eV, and may move the onsets by as much."]}, "run_times": {"this_property": ["HSE06 single point with band energies (7 atoms, 54 k-points, bands at 7 k-points): 21 s on 16 vCPUs (Intel Xeon).", "r²SCAN+rVV10 single point with independent-particle optics (7 atoms, 96 k-points, 48-point k-mesh for the optics, 77 bands, k·p interpolation between the k-points): 78 s on 4 vCPUs (Intel Xeon).", "r²SCAN+rVV10 single point with independent-particle optics (7 atoms, 96 k-points, 1 k-point for the optics, 14 empty bands): 33 s on 4 vCPUs (Intel Xeon).", "Together these used 13 vCPU-minutes."]}}